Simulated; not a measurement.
{"formula": "Zr2Mn12P7", "space_group": "P-6", "property": "electric field gradients and quadrupole couplings", "method": {"name": "r²SCAN", "program": "dft", "known_error": "In our tests on 74 crystals, none a known magnet or with a U, 83 quadrupole couplings lay typically 10% from the measured ones, but small ones can be far off, and in four salts with nearly degenerate d orbitals Fe's Mössbauer splittings were mostly 1.6 to 3 times too large."}, "notes": ["The gradients are for atoms at rest. Vzz is the tensor's principal value of largest size. A coupling is the size of eQVzz/h, for the isotope's tabulated quadrupole moment Q (Stone, IAEA, INDC(NDS)-0833, 2021). A site's number counts its element's sites in the structure's order.", "The remaining notes are on the crystal's structure and ground state.", "r²SCAN can give a metal moments that are too large, or that the real one lacks, and can choose the wrong order.", "r²SCAN's large moments on Mn made several metals' volumes over 5% too large in our tests."], "caution": "Some of these results are doubtful; see the notes after them.", "values": {"sites": {"Zr1": {"Vzz_1e21_V_per_m2": -0.93, "asymmetry": 0.83, "isotope": "91Zr", "quadrupole_coupling_size_MHz": 3.97, "highest_NQR_line_MHz": 1.08}, "Zr2": {"Vzz_1e21_V_per_m2": -0.91, "asymmetry": 0.78, "isotope": "91Zr", "quadrupole_coupling_size_MHz": 3.89, "highest_NQR_line_MHz": 1.07}, "Mn1": {"Vzz_1e21_V_per_m2": -2.21, "asymmetry": 0.55, "isotope": "55Mn", "quadrupole_coupling_size_MHz": 17.7, "highest_NQR_line_MHz": 5.04}, "Mn2": {"Vzz_1e21_V_per_m2": 2.04, "asymmetry": 0.6, "Vzz_axis": "at right angles to c", "isotope": "55Mn", "quadrupole_coupling_size_MHz": 16.3, "highest_NQR_line_MHz": 4.6}, "Mn3": {"Vzz_1e21_V_per_m2": 2.82, "asymmetry": 0.5, "Vzz_axis": "at right angles to c", "isotope": "55Mn", "quadrupole_coupling_size_MHz": 22.5, "highest_NQR_line_MHz": 6.46}, "Mn4": {"Vzz_1e21_V_per_m2": -2.11, "asymmetry": 0.59, "Vzz_axis": "at right angles to c", "isotope": "55Mn", "quadrupole_coupling_size_MHz": 16.9, "highest_NQR_line_MHz": 4.77}, "P1": {"Vzz_1e21_V_per_m2": 3.55, "asymmetry": 0.14}, "P2": {"Vzz_1e21_V_per_m2": -1.63, "asymmetry": 0.47}, "P3": {"Vzz_1e21_V_per_m2": 1.9, "asymmetry": 0.6}}}, "structure": {"cell": {"a": 9.447, "c": 3.554}, "sites": [["Zr", "1a", 0, 0, 0], ["Zr", "1d", "1/3", "2/3", 0.5], ["Mn", "3j", 0.0977, 0.3817, 0], ["Mn", "3j", 0.3882, 0.2204, 0], ["Mn", "3k", 0.055, 0.767, 0.5], ["Mn", "3k", 0.5327, 0.1024, 0.5], ["P", "1e", "2/3", "1/3", 0], ["P", "3j", 0.0891, 0.6223, 0], ["P", "3k", 0.2439, 0.0454, 0.5]], "relaxed_in": "r²SCAN", "starting_structure": "a calculated one from the Alexandria database"}, "ground_state": {"method": "r²SCAN", "program": "dft", "energy_above_hull_meV_per_atom": 0, "magnetic_order": "antiferromagnetic"}, "notes_on_the_results": {"notes": ["By Löwdin's projections, Mn1's d orbitals hold 5.93 electrons, and dxy + dx²−y² − (dxz + dyz)/2 − dz² is −0.07, with z along the axis of Vzz; Mn3's d orbitals hold 5.97 electrons, and dxy + dx²−y² − (dxz + dyz)/2 − dz² is +0.11, with z along the axis of Vzz; Mn4's d orbitals hold 5.65 electrons, and dxy + dx²−y² − (dxz + dyz)/2 − dz² is −0.02, with z along the axis of Vzz. These counts move charge from anions to cations, so they compare only between sites with like neighbours, and to about 0.03 electron. A positive imbalance makes Vzz more positive, but uneven p orbitals, which aren't counted, often outweigh it.", "At Zr1, Zr2, P1, P2 and P3, a coarser mesh of k-points may change the gradient by up to a quarter, or by 0.04 × 10²¹ V/m² where it is small.", "The gradients are those of the magnetic state, whose order, uneven filling of the orbitals or slight distortion can give a site a gradient or an asymmetry that the structure's symmetry forbids. Where it makes a site's atoms differ, the largest is given. Vzz runs from −2.21 to +1.16 at Mn1, from −0.90 to +2.04 at Mn2, from −1.76 to +2.82 at Mn3, from −2.11 to −1.62 at Mn4, from −1.63 to +1.31 at P2 and from +1.66 to +1.90 at P3. An NQR line leaves out the hyperfine field of that order, which would split it.", "Where the asymmetry is near 1, Vzz's sign and axis say little.", "The remaining notes are on the crystal's structure and ground state.", "A non-collinear magnetic order, of which none was calculated, is likely to be lower.", "In its magnetic order, a distortion strains the crystal by up to 0.2% and shifts atoms by up to 0.05 Å, which is averaged out in the structure that is given."]}, "run_times": {"this_property": ["r²SCAN single point with electric field gradients, 2 runs (42 atoms, spin-polarised): 3.0 min (96 k-points) and 10 min (192 k-points) on 16 vCPUs (AMD EPYC).", "r²SCAN single point (42 atoms, 160 k-points, spin-polarised): 11 min on 16 vCPUs (AMD EPYC).", "Together these used 6.4 vCPU-hours."]}}